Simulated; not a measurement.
{"formula": "YScCTe", "space_group": "P6_3mc", "property": "band gap", "method": {"name": "HSE06, without phonons or spin–orbit coupling, but for the values that name the coupling", "program": "dft", "known_error": "In our tests HSE06 closed several narrow gaps, of up to 0.3 eV, and an optical one of 0.75 eV. A zero can also be false where the real crystal has a lower symmetry."}, "notes": ["The calculation keeps the crystal's symmetry, so it could miss a gap that needs orbitals or charges to order, or atoms to pair."], "values": {"band_gap_eV": 0.0, "band_gap_with_spin_orbit_eV": 0.0}, "structure": {"cell": {"a": 3.729, "c": 13.519}, "sites": [["Y", "2b", "1/3", "2/3", 0], ["Sc", "2b", "1/3", "2/3", 0.3157], ["C", "2a", 0, 0, 0.4036], ["Te", "2b", "1/3", "2/3", 0.6665]], "relaxed_in": "r²SCAN", "starting_structure": "a calculated one from the Open Quantum Materials Database"}, "ground_state": {"method": "r²SCAN", "program": "dft", "energy_above_hull_meV_per_atom": 63, "band_gap_eV": 0.0, "band_gap_with_spin_orbit_eV": 0.0, "magnetic_order": "none"}, "notes_on_the_results": {"notes": ["When HSE06 is made self-consistent with spin–orbit coupling, there is still no gap."]}, "run_times": {"this_property": ["HSE06 single point with band energies (8 atoms, 98 k-points, bands at 4 k-points): 22 s on 16 vCPUs (AMD EPYC).", "r²SCAN+SOC single point with band energies (8 atoms, 243 k-points, with a search for the band edges over many further k-points): 10 s on 16 vCPUs (AMD EPYC).", "HSE06+SOC single point with band energies (8 atoms, 98 k-points, bands at 1 k-point): 90 s on 16 vCPUs (AMD EPYC).", "Together these used 33 vCPU-minutes."]}}